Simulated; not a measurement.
{"material": "amorphous Al₄₅Y₃₇Si₁₈ oxynitride with 31% N", "family": "silicate glasses and oxynitrides", "design": {"base": "Al", "second": "Si", "second_percent": 18, "third": "Y", "third_percent": 37, "fourth": null, "fourth_percent": 0, "nitrogen": 31}, "nominal_atomic_percent": {"Al": 18.93, "N": 17.96, "O": 39.97, "Si": 7.57, "Y": 15.57}, "method": "One cell of this glass, which learned potentials quenched from the melt and DFT then relaxed. One cell's values scatter about the glass's. Springs kept the hot anions from pairing. So fast a quench leaves more disorder than a real glass has, and the composition may really crystallise or unmix. VASP then calculated the cells in r²SCAN+rVV10 at one k-point, without spin. A cell counts as relaxed if no force is over 0.15 eV/Å. A learned potential proposes how the ions follow a strain or a field, and directions in which it slides are pinned. That can leave one cell's modulus a fifth too high. The moduli are Voigt's averages, an upper bound. Neighbours are counted within 1.32 times the cation's usual distance to its three nearest anions, and their means are over the cations. The mean bond length averages each kind of bond's median. The formation energy is from the elements' crystals and molecules, whose runs had their own cutoff and k-meshes, with no correction. The electrons' responses are plain r²SCAN's. The spectrum is of independent electrons on a finer mesh, with the empty bands raised by HSE06's shift. Tauc's line is fitted where α is 30,000 to 200,000 per cm, and no gap is given where it ends well below the cells' lowest transitions. The index is at 633 nm, from ε∞ in a finite field, with that spectrum's dispersion.", "check_against_measurements": {"summary": "Against measurements on dense films and bulk glasses of oxides and oxynitrides, this method's mean error, and its root-mean-square error in a change, were: density 1% low and 5% (45 cases); Young's modulus 18% low and 21% (29 cases); index 1% high and 3% (34 cases); dielectric constant κ 3% low and 37% (76 cases); Tauc gap 13% low and 23% (31 cases, and 1 with no value). Over amorphous materials of all sorts, they were 1% high and 2% for 50 bond lengths, and 1% high and 13% for 53 coordination numbers. No formation energy or thermal conductivity was compared.", "properties": {"density": {"bar": "met", "least_change_taken_as_resolved": "12%"}, "Young's modulus": {"bar": "missed, with an error in a change of 21% (23% among films), against a bar of 11% and 64% for predicting no change", "least_change_taken_as_resolved": "26%"}, "refractive index": {"bar": "missed, with an error in a change of 4.1% among films, against a bar of 3.5% and 19% for predicting no change", "least_change_taken_as_resolved": "7%"}, "dielectric constant κ": {"bar": "missed, with an error in a change of 37% (45% among films), against a bar of 15% and 90% for predicting no change", "least_change_taken_as_resolved": "57%"}, "Tauc gap": {"bar": "missed, with an error in a change of 23%, against a bar of 9% and 39% for predicting no change", "least_change_taken_as_resolved": "26%"}, "mean bond length": {"bar": "missed, with an error in a change of 2.7% among films, against a bar of 2% and 22% for predicting no change", "least_change_taken_as_resolved": "4%"}, "mean coordination number": {"bar": "missed, with an error in a change of 13% (15% among films), against a bar of 10% and 69% for predicting no change", "least_change_taken_as_resolved": "17%"}}}, "atoms_in_the_cell": {"Al": 19, "N": 18, "O": 40, "Si": 8, "Y": 15}, "density_g_per_cm3": 4.002, "youngs_modulus_gpa": 138.417, "mean_coordination": 4.929, "mean_bond_length_angstrom": 2.038, "formation_energy_ev_per_atom": -2.773, "static_dielectric_constant": 12.209, "refractive_index": 1.954, "tauc_gap_ev": 4.329, "bulk_modulus_gpa": 128.658, "shear_modulus_gpa": 52.403, "electronic_dielectric_constant": 3.7, "hse06_gap_between_levels_at_gamma_ev": 3.9, "failures": [], "structure_from_the_learned_potential": {"cubic_cell_side_angstrom": 10.697, "positions_angstrom": {"Al": [[2.786, 3.791, 4.404], [8.041, 6.832, 4.25], [8.824, 10.003, 3.866], [0.789, 3.793, 9.258], [4.991, 6.28, 3.216], [9.711, 5.947, 6.996], [8.699, 5.106, 10.171], [3.989, 0.967, 4.966], [7.22, 4.7, 2.117], [4.951, 5.284, 8.269], [8.998, 2.001, 9.754], [2.739, 10.648, 9.398], [10.197, 8.311, 6.236], [5.294, 7.1, 5.869], [2.104, 2.484, 1.477], [0.155, 0.131, 1.165], [3.15, 2.747, 7.39], [0.233, 2.162, 3.491], [5.045, 9.852, 7.283]], "N": [[0.75, 2.448, 5.181], [1.299, 1.031, 2.368], [0.224, 6.91, 3.338], [3.885, 2.427, 0.886], [3.979, 0.411, 3.035], [5.408, 10.671, 5.628], [4.641, 6.334, 9.838], [3.801, 2.691, 5.612], [1.909, 9.028, 2.818], [5.848, 8.157, 1.245], [2.009, 3.836, 2.742], [5.645, 5.445, 1.684], [3.21, 9.554, 7.797], [9.922, 9.448, 2.055], [3.871, 10.375, 0.194], [9.91, 6.299, 0.188], [2.381, 0.032, 5.073], [9.52, 1.233, 8.153]], "O": [[7.174, 2.14, 5.871], [4.129, 5.02, 4.178], [6.345, 4.654, 7.301], [9.718, 3.642, 9.457], [0.655, 9.719, 6.985], [9.167, 8.607, 7.633], [4.672, 7.758, 4.339], [8.314, 5.958, 2.745], [0.414, 6.948, 6.934], [8.273, 10.386, 5.688], [8.161, 9.015, 10.074], [8.638, 5.657, 8.352], [1.406, 3.328, 0.09], [2.362, 8.119, 5.822], [1.441, 3.343, 7.616], [7.781, 8.484, 3.601], [6.882, 3.46, 3.315], [10.322, 9.175, 4.637], [3.18, 1.427, 8.534], [1.334, 7.981, 9.746], [7.14, 0.385, 3.663], [7.288, 2.471, 9.394], [1.12, 10.604, 10.307], [9.836, 3.227, 2.678], [4.195, 6.182, 6.912], [3.523, 6.732, 2.303], [6.438, 6.144, 4.755], [7.294, 6.378, 10.426], [9.42, 1.04, 0.475], [1.747, 6.175, 0.763], [5.919, 8.259, 7.038], [9.599, 0.948, 3.805], [8.893, 6.92, 5.759], [8.112, 3.988, 0.792], [1.762, 4.891, 5.49], [9.948, 4.304, 6.491], [4.121, 3.757, 8.5], [1.139, 5.516, 9.023], [5.782, 0.035, 8.598], [6.052, 0.842, 1.198]], "Si": [[5.78, 6.616, 0.414], [0.271, 8.555, 3.112], [6.968, 0.6, 5.351], [2.225, 9.644, 6.368], [4.356, 0.891, 1.394], [0.75, 3.769, 6.119], [2.316, 10.597, 3.321], [0.729, 6.543, 10.257]], "Y": [[5.807, 3.898, 5.194], [0.005, 5.097, 2.086], [5.671, 9.41, 3.297], [8.109, 1.965, 2.283], [6.182, 9.882, 10.518], [3.479, 4.8, 1.026], [7.541, 7.596, 8.424], [5.109, 2.062, 9.586], [2.946, 8.25, 0.881], [10.015, 9.955, 9.072], [2.295, 6.775, 4.148], [8.507, 7.8, 1.293], [2.407, 7.166, 7.854], [8.111, 3.3, 7.551], [10.252, 0.768, 6.089]]}}, "structure_relaxed_by_dft": {"cubic_cell_side_angstrom": 10.713, "positions_angstrom": {"Al": [[2.794, 3.796, 4.415], [8.039, 6.844, 4.258], [8.837, 10.017, 3.871], [0.781, 3.791, 9.262], [4.995, 6.287, 3.236], [9.726, 5.956, 7.004], [8.714, 5.117, 10.187], [3.991, 0.962, 4.973], [7.241, 4.715, 2.129], [4.965, 5.284, 8.276], [9.015, 2.003, 9.773], [2.743, 10.668, 9.416], [10.202, 8.319, 6.235], [5.301, 7.114, 5.875], [2.102, 2.505, 1.477], [0.15, 0.144, 1.167], [3.152, 2.749, 7.398], [0.222, 2.166, 3.503], [5.049, 9.858, 7.294]], "N": [[0.752, 2.447, 5.189], [1.297, 1.048, 2.373], [0.226, 6.927, 3.317], [3.891, 2.436, 0.89], [3.973, 0.42, 3.042], [5.411, 10.684, 5.64], [4.678, 6.332, 9.846], [3.809, 2.69, 5.617], [1.906, 9.055, 2.815], [5.864, 8.177, 1.236], [2.026, 3.86, 2.745], [5.663, 5.47, 1.7], [3.21, 9.577, 7.812], [9.925, 9.48, 2.069], [3.887, 10.409, 0.193], [9.932, 6.316, 0.185], [2.374, 0.037, 5.084], [9.547, 1.231, 8.172]], "O": [[7.187, 2.136, 5.885], [4.132, 5.032, 4.199], [6.363, 4.661, 7.316], [9.723, 3.652, 9.466], [0.65, 9.721, 6.989], [9.185, 8.595, 7.647], [4.69, 7.775, 4.34], [8.332, 5.97, 2.757], [0.42, 6.953, 6.907], [8.285, 10.387, 5.696], [8.184, 9.027, 10.09], [8.658, 5.671, 8.367], [1.391, 3.34, 0.091], [2.386, 8.136, 5.827], [1.444, 3.344, 7.623], [7.788, 8.497, 3.611], [6.893, 3.476, 3.326], [10.338, 9.18, 4.639], [3.168, 1.434, 8.55], [1.331, 7.991, 9.74], [7.144, 0.384, 3.675], [7.3, 2.461, 9.413], [1.123, 10.613, 10.331], [9.847, 3.242, 2.701], [4.21, 6.189, 6.922], [3.53, 6.744, 2.313], [6.442, 6.149, 4.764], [7.317, 6.387, 10.451], [9.43, 1.063, 0.492], [1.779, 6.19, 0.739], [5.923, 8.268, 7.054], [9.606, 0.953, 3.81], [8.906, 6.92, 5.757], [8.13, 4.011, 0.797], [1.768, 4.892, 5.502], [9.966, 4.306, 6.509], [4.132, 3.758, 8.502], [1.127, 5.517, 9.024], [5.776, 0.031, 8.61], [6.063, 0.833, 1.229]], "Si": [[5.801, 6.627, 0.42], [0.267, 8.577, 3.11], [6.976, 0.59, 5.367], [2.226, 9.66, 6.382], [4.36, 0.897, 1.399], [0.75, 3.768, 6.13], [2.307, 10.627, 3.326], [0.735, 6.548, 10.261]], "Y": [[5.816, 3.904, 5.206], [0.01, 5.098, 2.084], [5.675, 9.426, 3.285], [8.117, 1.973, 2.294], [6.21, 9.915, 10.537], [3.499, 4.81, 1.033], [7.548, 7.6, 8.446], [5.114, 2.058, 9.587], [2.954, 8.255, 0.884], [10.041, 9.949, 9.079], [2.286, 6.778, 4.156], [8.529, 7.809, 1.295], [2.401, 7.159, 7.847], [8.123, 3.309, 7.571], [10.264, 0.768, 6.105]]}}, "run_times": ["melt and quench on the learned potential PET-MAD-S 1.6 (with VASP's single points, to correct its pressure), 6 runs (95 to 100 atoms): 6,523 to 12,096 s each on 4 vCPUs (AMD EPYC).", "r²SCAN+rVV10 relaxation in VASP, 6 runs (95 to 100 atoms): 328 to 1,063 s each on 16 vCPUs (AMD EPYC, Intel Xeon).", "r²SCAN response to a field in VASP, 4 runs (95 to 100 atoms): 814 to 2,170 s each on 16 vCPUs (AMD EPYC, Intel Xeon).", "r²SCAN+rVV10 force constants in VASP, 4 runs (95 to 100 atoms): 464 to 893 s each on 16 vCPUs (AMD EPYC).", "r²SCAN+rVV10 elastic constants in VASP, 6 runs (95 to 100 atoms): 725 to 1,142 s each on 16 vCPUs (AMD EPYC).", "HSE06 levels in VASP, 4 runs (95 to 100 atoms): 112 to 223 s each on 16 vCPUs (AMD EPYC, Intel Xeon).", "r²SCAN optical spectrum in VASP, 4 runs (95 to 100 atoms): 578 to 879 s each on 16 vCPUs (AMD EPYC, Intel Xeon)."]}